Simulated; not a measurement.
{"formula": "Ta2Nb3O12", "space_group": "Pbcn", "property": "magnetic moments under pressure", "method": {"name": "r²SCAN, from cells of slightly less and more volume with the shape and atoms relaxed, at 0 K", "program": "dft", "known_error": "In our tests of r²SCAN on three strongly magnetic metals, the net moment's fall with pressure was within 12% of the measured one in two of them, but three times too small in YFe₂, and in 29 crystals whose d ln m/d ln V was 1 or more, another meta-GGA found no magnetic order in half, and typically differed by a factor of two in the rest."}, "notes": ["The values leave out spin–orbit coupling.", "The remaining notes are on the crystal's structure and ground state.", "Without a U, r²SCAN can turn an insulating oxide or halide with moments into a metal.", "r²SCAN can give a metal moments that are too large, or that the real one lacks, and can choose the wrong order."], "caution": "Some of these results are doubtful; see the notes after them.", "structure": {"cell": {"a": 13.411, "b": 9.568, "c": 9.656}, "sites": [["Ta", "8d", 0.1184, 0.2492, 0.0316], ["Nb", "4c", 0, 0.9738, 0.25], ["Nb", "8d", 0.1431, 0.3906, 0.3866], ["O", "8d", 0.0233, 0.313, 0.4374], ["O", "8d", 0.0694, 0.138, 0.8735], ["O", "8d", 0.0887, 0.0872, 0.1558], ["O", "8d", 0.1377, 0.4183, 0.9181], ["O", "8d", 0.1603, 0.3546, 0.1996], ["O", "8d", 0.2459, 0.3136, 0.492]], "relaxed_in": "r²SCAN", "starting_structure": "a calculated one from the Materials Project"}, "values": {"log_moment_slope_with_log_volume": null, "hydrostatic_bulk_modulus_GPa": 65.9}, "ground_state": {"method": "r²SCAN", "program": "dft", "energy_above_hull_meV_per_atom": 98, "magnetic_order": "ferromagnetic", "kind_of_order_is_decided_in_this_method": false}, "notes_on_the_results": {"notes": ["With 2% less and more volume (steps of 0.02 in ln V), and the shape and atoms relaxed, in the same magnetic order, the pressure changes by +1.07 and −1.56 GPa, which is a bulk modulus of 65.9 GPa. Each 1% of volume changes a by 0.58%, b by 0.24% and c by 0.17%.", "The integral of the spin density's size, which is 0.06 μB per atom, changes by +2.97% when squeezed and by −0.87% when stretched. Those make no single slope, as where the spin state changes. The squeezed side alone gives a d ln m/d ln V of −1.49 and the stretched side −0.44, and neither counts as a result.", "The remaining notes are on the crystal's structure and ground state.", "The crystal's relaxation began in space group P2_1/c with 68 atoms in the primitive cell, and ended within 0.03 Å of the higher symmetry of space group Pbcn.", "The magnetic order is undecided, since the lowest states are too close to rank with confidence.", "The ground state's Fermi level lies about 0.4 eV above a gap of about 3.7 eV, with 4 electrons between them for every 68 atoms."]}, "run_times": {"this_property": ["r²SCAN relaxation in a fixed cell, 6 runs (68 atoms, 72 k-points, spin-polarised): from 2.9 min (4 steps) to 12 min (5 steps) on 16 vCPUs, summing to 44 min."]}}